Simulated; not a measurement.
{"material": "amorphous Si₈₄Ba₆B₅Y₅ oxynitride with 22% N", "nominal_atomic_percent": {"B": 1.85, "Ba": 2.22, "N": 13.86, "O": 49.14, "Si": 31.08, "Y": 1.85}, "how_its_cells_were_made": "The learned potential PET-MAD-S 1.6 cooled 6 melts of about 99 atoms (starting temperature 4300 to 4500 K) at 120 K/ps, with its pressure corrected to DFT's, to 45% of their starting temperature, and then to 300 K in a few ps. VASP, in r²SCAN+rVV10 without spin, then relaxed each glass's atoms and volume at 0 K. Springs kept the hot anions from pairing. So fast a quench leaves more disorder than a real glass has, and the composition may really crystallise or unmix.", "cell": "Number 6 of 6. One cell's values scatter about the glass's.", "atoms_in_the_cell": {"B": 2, "Ba": 2, "N": 13, "O": 47, "Si": 30, "Y": 1}, "structure": {"method": "A learned potential's quench, last relaxed in r²SCAN+rVV10 by our DFT code.", "cubic_cell_side_angstrom": 11.103, "positions_angstrom": {"B": [[10.57, 4.99, 7.93], [10.59, 1.07, 3.26]], "Ba": [[8.09, 2.3, 4.41], [9.02, 9.3, 2.47]], "N": [[4.28, 8.94, 5.52], [8.92, 7.14, 9.75], [3.95, 0.09, 7.36], [0.08, 8.92, 0.64], [8.52, 9.82, 10.88], [10.55, 6.03, 0.74], [5.34, 8.18, 2.75], [5.69, 1.63, 3.05], [9.13, 0.58, 8.75], [5.93, 0.82, 5.68], [4.08, 8.73, 8.54], [6.02, 3.92, 10.19], [0.13, 7.1, 2.81]], "O": [[8.34, 10.97, 6.15], [11.02, 0.15, 10.62], [1.26, 4.53, 2.25], [3.43, 4.81, 5.85], [3.88, 10.9, 3.79], [3.69, 2.19, 4.91], [1.53, 9.58, 9.43], [4.55, 3.6, 1.38], [5.19, 10.19, 10.85], [0.91, 6.83, 5.24], [0.32, 1.99, 2.65], [10.97, 9.18, 4.56], [1.93, 7.92, 7.24], [3.62, 5.28, 10.65], [5.67, 5.9, 1.01], [9.39, 4.74, 7.23], [7.13, 3.35, 1.58], [4.15, 7.93, 11.05], [7.64, 2.9, 8.26], [6.82, 9.38, 4.62], [2.06, 6.94, 1.05], [9.41, 0.7, 2.78], [2.29, 10.52, 0.73], [1.92, 10.5, 5.53], [6.49, 8.22, 9.67], [2.27, 8.71, 3.69], [6.59, 5.05, 7.68], [5.08, 2.77, 7.7], [8.6, 4.52, 10.88], [10.57, 5.05, 9.28], [10.61, 7.42, 7.52], [8.89, 9.22, 8.06], [5.84, 6.76, 5.03], [10.26, 4.32, 3.32], [0.66, 5.23, 7.26], [10.94, 0.73, 4.57], [7.85, 1.9, 10.6], [5.84, 4.26, 3.68], [6.4, 0.73, 8.49], [10.81, 10.6, 6.86], [8.12, 7.0, 7.02], [7.33, 6.3, 2.99], [2.13, 7.06, 9.57], [6.22, 9.58, 7.12], [7.71, 4.95, 5.3], [1.4, 3.36, 4.66], [7.46, 7.76, 0.95]], "Si": [[2.4, 8.42, 8.71], [7.45, 3.42, 11.09], [0.61, 3.44, 3.26], [9.63, 5.7, 10.45], [0.86, 7.92, 4.07], [6.61, 5.57, 4.25], [4.81, 1.12, 4.36], [6.32, 7.07, 1.91], [2.91, 3.54, 5.22], [5.03, 8.87, 9.95], [3.01, 6.75, 10.88], [4.55, 9.65, 7.17], [5.71, 3.15, 2.42], [6.8, 10.43, 5.88], [1.04, 10.04, 10.96], [0.48, 7.43, 1.11], [10.96, 5.47, 2.31], [0.84, 6.79, 6.84], [9.31, 10.63, 7.42], [6.19, 3.7, 8.46], [7.86, 8.32, 10.55], [5.52, 8.28, 4.45], [5.2, 1.13, 7.39], [7.95, 5.41, 6.86], [3.07, 9.75, 4.69], [9.14, 7.64, 8.12], [9.53, 10.87, 10.21], [7.72, 1.47, 9.02], [4.95, 4.68, 0.22], [0.33, 10.54, 5.38]], "Y": [[4.12, 9.92, 1.53]]}}, "density": {"method": "The volume that VASP's r²SCAN+rVV10 gave after the learned potential's quench.", "known_error": "It was 4% from the measured density (root mean square) in 45 oxide glasses and dense films.", "g_per_cm3": 2.62}, "thermal_conductivity": {"method": "Calculated by the harmonic theory of Allen and Feldman, in r²SCAN+rVV10 without spin, by our plane-wave PAW DFT code. That relaxed the cell's atoms again at its volume, to 0.003 eV/Å, and found its force constants by perturbation theory, at 500 eV and Γ. They were interpolated to 4×4×4 wavevectors, with the long-ranged forces of the Born charges. A mode's diffusivity sums its couplings to the others by the heat flux, and we gave that sum's delta function a Gaussian's standard deviation of 1.7 meV, which is four spacings of the lower half of the modes. The modes have Bose–Einstein statistics, and the structure is frozen at every temperature. Anharmonicity, the long free paths of sound waves, any electrons' heat and a film's interfaces are left out.", "known_error": "It usually reads low, and it failed its check on films. For about 55 bulk oxide glasses at room temperature, it gave a median 0.8 of the measured value, and 0.65 to 1.1 for eight in ten. About a quarter of those were measured as diffusivities, which we multiplied by our own heat capacities. For 19 oxide and nitride films the median was 0.8 too, but that range was 0.5 to 1.6, and it predicted the changes between one laboratory's films no better than assuming none. In–Zn and In–Ga–Zn oxides read 0.45 to 0.75, and no oxide of Hf or Zr could be checked. Other temperatures are nearly unchecked, and the cold values can be much lower still, as Si₃N₄'s was at 100 K.", "at_300_k_w_per_m_k": 0.755, "along_x_y_and_z_at_300_k_w_per_m_k": [0.698, 0.709, 0.86], "by_temperature_w_per_m_k": {"100 K": 0.357, "150 K": 0.505, "200 K": 0.612, "250 K": 0.693, "300 K": 0.755, "400 K": 0.843, "500 K": 0.899, "600 K": 0.936}}, "dielectric_response": {"method": "Perturbation theory in r²SCAN+rVV10 by our DFT code, on a shifted 2×2×2 mesh, with the ions' part from the harmonic modes at Γ. One soft mode can dominate that part in a cell.", "known_error": "These weren't themselves checked against measurements. In 356 oxide cells both constants were a median 2% above those of a method in VASP, whose static constant erred by about 25% against measured oxides. That one was 1.6 to 1.8 times too high for five of nine films with much La or Zr, and only 0.4 to 0.6 of the four highest measured constants, those of Nb₂O₅, SrTa₂O₆, LaLuO₃ and a bismuth borate.", "electronic_dielectric_constant": 2.56, "static_dielectric_constant": 5.35, "mean_born_charges_e": {"B": 2.18, "Ba": 2.55, "N": -2.02, "O": -1.69, "Si": 3.1, "Y": 3.42}}, "run_times": ["r²SCAN+rVV10 relaxation, perturbation theory with a field and Allen–Feldman sums in our DFT code (95 atoms): 404 s on 16 vCPUs (AMD EPYC)."]}